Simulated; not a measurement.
{"film": "amorphous In–Ga–Zn oxide (In:Ga:Zn = 1:4:1)", "defect": "an oxygen vacancy", "method": "Plane-wave PAW DFT in VASP 6.6.1, with the potentials In_d, Ga_d_GW, Zn, O and H, at 450 eV, in a periodic amorphous cell of about 72 metal atoms, made self-consistent at the one k-point (¼, ¼, ¼). Each run begins with a rough one in PBEsol, which in a charged cell gives a BRMIX warning, as it starts from neutral atoms. Every run is a single point at a structure that r²SCAN relaxed in our DFT code, in a cell that a learned potential had quenched. A defect's structure is a minimum from a search about one site. It needn't be the lowest there, nor its charge the stable one. The cell has one defect for about 100 O, and a uniform background cancels any charge. Its O are matched to the perfect film's by the least movement, which also names any vacant site, and a distance from the defect is from the nearest of that site and its H. r²SCAN and LAK are meta-GGAs, and HSE06 is a screened hybrid. A shift is a core electron's binding energy, as XPS sees it, less its element's mean in the perfect cell. An initial-state shift has no hole, and is that of the depth of r²SCAN's 1s level, for the metals too. A shift with the hole comes from the cost in total energy of taking an electron from one atom's O 1s, In 3d, Ga 2p or Zn 2p shell and out of the cell, while the valence electrons relax, without spin, and the atoms and the other core electrons are held. That cost less the 1s level's depth is set against its mean over eight O, or two atoms of that metal, drawn at random from the perfect cell, and the difference is added to the initial-state shift. A defect's cell is aligned with the perfect one on the levels of the half of the atoms that lie furthest from the defect. The atoms described are any hydroxyl's O, the nearest metal to any H on metal and, where electrons are trapped, the nearby metal or pair of metals whose spheres gain most s electrons in r²SCAN. Beside an H, those must also match the metals that hold the electrons in our DFT code. If that leaves no O or no metal, the most changed one is added, which is that within 4 Å whose 1s level the defect moves most, up or down. In, Ga and Zn count as bonded to O within 2.65, 2.35 and 2.5 Å, and to H within 2.45, 2.2 and 2.25, and H to O within 1.3.", "film's_making": "The film is modelled by 8 cubic, periodic and stoichiometric cells of 174 atoms, with no surface and no hydrogen of their own. A learned potential cooled each from a melt, at 10 K/ps from 1,900 to 700 K, at no pressure. r²SCAN relaxed the cells to zero pressure, though a cube keeps a shear stress of about 1 GPa, and aged them: it put a vacancy (neutral, and +2) or a proton at each O, or a hydride beside each metal atom, relaxed, undid that and relaxed again, and kept any form that was over 0.04 eV lower with no O–O or metal–metal bond. A wider search can still find lower ones. A sputtered or ALD film isn't made so, and its structure may differ.", "known_errors": "An initial-state shift can have the wrong sign beside a defect: in our first 450 or so defects, r²SCAN's hole added 0.4 to 1.0 eV at a hydroxyl, and took 0.3 to 1.0 eV from a metal with trapped electrons, 0.2 ± 0.1 from a hydride's metal and 0.1 ± 0.2 from an O beside a vacancy. Beside a charged defect that was alone, with no free carriers, the shifts would be roughly 0.2 eV higher for each positive charge and lower for each negative one, which can be 100% of them, and that isn't added. The few drawn atoms leave the zero of the shifts with a hole unsure by about 0.04 eV, or 8% of a shift of 0.5 eV. In five defects' cells, a cutoff of 600 eV or four k-points moved r²SCAN's shifts by at most 0.01 eV, or 2% of their mean size. Between gases, such shifts were within about 5% of those of PySCF with all electrons, though each metal had only two or three gases. No larger cell was tried, and no second code has repeated a film.", "lab_check": "Against hydroxyls' measured O 1s shifts in eight crystalline hydroxides and oxyhydroxides, r²SCAN's were 14% (0.16 eV) off on average, mostly too small, which passes our bar of 25%. LAK's and HSE06's were 12% off. In amorphous InGaZnO₄, ZnGa₂O₄ and ZnAl₂O₄, seven separations of O 1s from a metal's line, less the same in that metal's own oxide, were 92% (0.23 eV) off in r²SCAN, which misses that bar, though the sources themselves scatter by 0.1 to 0.3 eV. The shifts of metal–metal bonds in GaSe and InSe had the right sign and were 33% too small, but are too few for a test. No shift at a vacancy or a hydride was checked.", "series": "XPS shifts: oxygen vacancies in amorphous In–Ga–Zn oxide (In:Ga:Zn = 1:4:1)", "cell": {"name": "cell 2, site 112", "atoms_with_no_defect": "In12 Ga48 Zn12 O102", "side_Å": 12.82, "film's_density_g/cm³": 5.53}, "charge": "+2", "metals_about_the_vacant_site_in_the_perfect_film": "InGa2", "atoms_within_4_Å_of_the_defect_or_described_below,_by_their_numbers_in_this_cell,_xyz_in_Å": "the vacant site: 0.00 0.00 0.00; Ga 53: 0.47 1.32 -1.52; Ga 12: -2.03 0.73 0.69; O 86: 1.46 1.82 0.03; Ga 22: 0.90 1.57 1.78; O 123: -1.41 2.04 -0.62; O 109: -1.80 -0.88 1.68; O 145: 1.12 -0.15 2.43; O 153: -2.53 -0.47 -0.83; O 164: 1.67 -0.03 -2.18; O 125: -0.92 1.76 1.90; O 142: -0.52 -2.45 -1.25; O 169: -0.90 0.54 -2.66; In 7: 1.61 -1.97 -1.41; Ga 47: -0.28 -1.36 2.58; Ga 33: -1.58 -1.29 -2.28; O 115: 2.00 -2.47 0.54; Ga 26: -2.64 1.43 -2.18; O 155: -0.07 -3.11 2.14; O 98: 0.94 3.05 -2.15; In 1: -3.42 -1.86 0.71", "atoms": [{"line": "O 1s of atom 86", "is": "the most changed O within 4 Å", "neighbours_(and_how_many_O_each_metal_has)": "Ga at 1.85 Å (4 O), Ga at 1.91 Å (5 O), Ga at 2.05 Å (5 O)", "from_the_defect_Å": 2.34, "in_the_perfect_film": "Ga at 1.83 Å (4 O), Ga at 1.87 Å (5 O), Ga at 1.97 Å (6 O)", "moved_from_there_Å": 0.23, "initial-state_shift_in_r²SCAN_eV": 0.64, "of_which_the_change_from_the_perfect_film_eV": 0.58, "shift_with_the_hole_eV": {"r²SCAN": 0.54, "LAK": 0.56, "HSE06": 0.56}}, {"line": "Ga 2p of atom 53", "is": "the most changed metal within 4 Å", "neighbours": "O at 1.89, 1.91, 1.92, 1.94 and 2.20 Å; nearest metal Ga at 3.00 Å", "from_the_defect_Å": 2.07, "in_the_perfect_film": "O at 1.90, 1.91, 1.97, 2.04, 2.08 and 2.16 Å; nearest metal In at 2.96 Å", "moved_from_there_Å": 0.22, "initial-state_shift_in_r²SCAN_eV": 0.85, "of_which_the_change_from_the_perfect_film_eV": 0.82, "shift_with_the_hole_eV": {"r²SCAN": 0.77, "LAK": 0.82, "HSE06": 0.81}}], "other_atoms_within_4_Å": {"columns": "the atom (and its neighbours), its distance from the defect in Å, its initial-state shift in r²SCAN, and the change in that from the perfect film, in eV", "rows": ["Ga 12 (5 O, was 6 O) 2.27 -0.02 0.48", "Ga 22 (4 O) 2.54 0.43 0.22", "O 123 (Ga4) 2.56 0.61 0.49", "O 109 (InGa2) 2.62 0.04 0.28", "O 145 (InGa2) 2.68 0.62 0.14", "O 153 (InGa3, was InGa2) 2.70 -0.04 0.32", "O 164 (InGa2) 2.75 0.35 0.37", "O 125 (Ga3) 2.75 0.29 0.34", "O 142 (InGa2) 2.80 0.48 0.06", "O 169 (Ga4) 2.86 0.75 0.34", "In 7 (5 O) 2.91 0.17 -0.05", "Ga 47 (4 O) 2.93 0.18 -0.06", "Ga 33 (5 O) 3.06 0.22 0.06", "O 115 (InGa2) 3.23 0.30 -0.16", "Ga 26 (6 O, was 5 O) 3.71 0.18 0.14", "O 155 (Ga2Zn) 3.78 -0.21 -0.11", "O 98 (Ga3Zn) 3.84 0.91 0.55", "In 1 (5 O) 3.96 0.15 0.14"]}, "initial-state_shifts_in_r²SCAN_of_the_cell's_101_O": {"mean_change_from_the_perfect_film_of_the_12_within_4_Å_eV": 0.27, "greatest_eV": {"here": 1.22, "at_the_same_sites_in_the_perfect_film": 1.29}, "number_over_+0.8_eV": {"here": 5, "at_the_same_sites_in_the_perfect_film": 1}}, "rough_addition_to_the_shifts_beside_the_defect_if_it_were_alone,_with_no_background_or_free_carriers,_as_a_point_charge_in_the_film's_calculated_static_permittivity_eV": 0.44, "mean_seconds_for_one_hole_on_16_vCPUs,_with_the_last_two_starting_from_r²SCAN's_orbitals": {"the start in PBEsol": 358, "r²SCAN": 558, "LAK": 527, "HSE06": 4034}, "run_times": ["r²SCAN ground state, with core levels and field gradients, in VASP, 2 runs (173 to 174 atoms): 696 to 726 s each on 16 vCPUs (AMD EPYC, Intel Xeon).", "single points with a core hole in r²SCAN, then LAK, then HSE06, in VASP, 2 runs (173 atoms): 5,093 to 5,865 s each on 16 vCPUs (AMD EPYC).", "LAK ground state, with core levels and field gradients, in VASP (173 atoms): 988 s on 16 vCPUs (AMD EPYC).", "HSE06 ground state, with core levels and field gradients, in VASP (173 atoms): 5,550 s on 16 vCPUs (AMD EPYC)."]}